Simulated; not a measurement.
{"formula": "Na3SnSi3O9F", "space_group": "C2/m", "property": "spin–orbit splittings at the band edges", "method": {"name": "r²SCAN with spin–orbit coupling", "program": "dft", "known_error": "In our tests on 11 semiconductors with no atom heavier than tellurium, r²SCAN's split-off energies were typically 5% under the measured ones (in Carrier and Wei, arXiv:cond-mat/0403409), while its gaps are usually too narrow, and its spin splittings have had only one test against measurement (Sakano et al., arXiv:1205.3005)."}, "notes": ["The bands, and so the gap, were made self-consistent with spin–orbit coupling, with no atom moved.", "The crystal has an inversion, which with time reversal keeps every level twofold, so no band's spins are split.", "Coordinates of k are in the reciprocal axes of the conventional cell.", "The remaining notes are on the crystal's structure and ground state.", "The gap in r²SCAN is typically 20 to 30% too narrow, by our tests."], "structure": {"cell": {"a": 10.561, "b": 13.98, "c": 6.527, "beta": 111.78}, "sites": [["Na", "4i", 0.0112, 0, 0.7626], ["Na", "8j", 0.2423, 0.1356, 0.5796], ["Sn", "4g", 0, 0.2238, 0], ["Si", "4h", 0, 0.2856, 0.5], ["Si", "8j", 0.2023, 0.3895, 0.8986], ["O", "4i", 0.3421, 0, 0.0915], ["O", "8j", 0.051, 0.2227, 0.3387], ["O", "8j", 0.1287, 0.3539, 0.6405], ["O", "8j", 0.1347, 0.114, 0.0364], ["O", "8j", 0.1496, 0.3245, 0.0549], ["F", "4i", 0.1491, 0, 0.5693]], "relaxed_in": "r²SCAN", "starting_structure": "a measured one from the Crystallography Open Database"}, "values": {"r²SCAN_gap_without_the_coupling_eV": 4.84, "r²SCAN_gap_with_the_coupling_eV": 4.85, "valence_top_at": "zone-boundary point k = (0, 1, 0)", "conduction_bottom_at": "Γ", "valence_spin_splitting_meV": 0, "valence_spin_splitting_coefficient_α_eV_Å": 0, "conduction_spin_splitting_meV": 0, "conduction_spin_splitting_coefficient_α_eV_Å": 0}, "ground_state": {"method": "r²SCAN", "program": "dft", "energy_above_hull_meV_per_atom": 0, "magnetic_order": "none"}, "notes_on_the_results": {"notes": ["Without the coupling, neither edge is a threefold level that lies clear of the other bands, so no split-off energy is given."]}, "run_times": {"this_property": ["r²SCAN+SOC single point with band energies (34 atoms, 24 k-points, with a search for the band edges over many further k-points): 26 s on 16 vCPUs (AMD EPYC)."]}}